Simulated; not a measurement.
{"formula": "Ba2SrSb2", "space_group": "P-3m1", "property": "lattice thermal conductivity", "of": {"temperature_K": 600}, "method": {"name": "the phonons' Boltzmann equation with three-phonon, four-phonon and isotope scattering, and wave-like tunnelling between branches, on forces from r²SCAN+rVV10", "program": "The DFT code, phono3py 4.13 and FourPhonon 1.3, with our own scripts for the force constants", "known_error": "In our tests near 300 K, some in PBEsol, crystals that were too anharmonic for this method or had imaginary modes came out at 0.3 to 4 times the measured value."}, "notes": ["The crystal is taken as perfectly ordered, and any mixing of its elements on one kind of site, as in a solid solution, would usually lower the conductivity, and greatly if their masses differ widely.", "Wavevectors q are in the reciprocal axes of the conventional cell.", "The values leave out spin–orbit coupling."], "caution": "Some of these results are doubtful; see the notes after them.", "values": {"conductivity_W_per_m_K": null}, "structure": {"cell": {"a": 5.769, "c": 7.328}, "sites": [["Ba", "2d", "1/3", "2/3", 0.3037], ["Sr", "1a", 0, 0, 0], ["Sb", "2d", "1/3", "2/3", 0.796]], "relaxed_in": "r²SCAN+rVV10", "starting_structure": "a guess, made by putting other elements into another crystal's structure, and relaxing or resizing it with learned potentials"}, "ground_state": {"method": "r²SCAN+rVV10", "program": "dft", "energy_above_hull_meV_per_atom": 55, "magnetic_order": "none"}, "notes_on_the_results": {"notes": ["The conductivity isn't settled, since at 600 K the calculated widths of its phonons are on average 8.1% of their frequencies, and we trust this perturbation theory only up to 8%. The fitted force constants give no imaginary phonon.", "The solution itself came to 0.57 W/(m K), as a mean over directions. That and the figures below may be far off, and count as no values. In our tests, crystals that were too anharmonic mostly came out at 0.4 to 0.9 times their measured conductivities, but CuI at 4 times. The force constants were fitted to the forces in 114 randomly displaced supercells, with Born charges found by perturbation theory with r²SCAN.", "By direction, the solution came to 0.56 W/(m K) in the plane of a and b, and 0.60 along c.", "The heat capacity is 0.98 MJ/(m³ K). In displacements as large as classical thermal motion's, the cubic forces are 28% of the harmonic ones. The strongest bonds set that figure, which says little of a loosely held atom. Over all the modes, most of which carry little heat, the phonons' widths are on average 8.1% of their frequencies. Four-phonon collisions make 18% of the scattering of those that carry the heat.", "Half of the heat is carried by phonons below 29 cm⁻¹, and nine tenths below 96, in a spectrum that reaches 145. Half is carried by free paths of over 8.2 nm, in modes that hold 1.2% of the heat capacity. Half is carried by phonons that are faster than 1.7 km/s, and half by those that live longer than 4.1 ps. These medians follow whichever modes still carry the heat, so more scattering can raise them.", "By frequency, in steps of 20 cm⁻¹ from zero, the shares of the heat are 31, 34, 11, 9, 6 and 5%, with 3% above 120. By branch, counted from the lowest at each wavevector, the first 6 carry 16, 35, 22, 4, 6 and 3%, and the other 9 together 14%.", "These are the 8 modes with the largest shares of the heat on this mesh of 2,475 wavevectors, each with its number of equivalent wavevectors, its frequency, speed and lifetime, and their joint share: branch 2 at q = (1/15, 0, 0), ×6, 8 cm⁻¹, 1.9 km/s, 60 ps, 4.1%; branch 3 at q = (1/15, 0, 0), ×6, 14 cm⁻¹, 3.2 km/s, 15 ps, 2.9%; branch 2 at q = (1/15, 1/15, 0), ×6, 15 cm⁻¹, 2.0 km/s, 50 ps, 2.8%; branch 3 at q = (0, 1/15, 1/11), ×6, 20 cm⁻¹, 3.3 km/s, 15 ps, 2.7%; branch 2 at q = (1/15, 0, 1/11), ×6, 12 cm⁻¹, 1.9 km/s, 36 ps, 2.2%; branch 2 at q = (0, 0, 1/11), ×2, 8 cm⁻¹, 1.8 km/s, 97 ps, 2.0%; branch 1 at q = (0, 0, 1/11), ×2, 8 cm⁻¹, 1.8 km/s, 97 ps, 2.0%; branch 2 at q = (2/15, 1/15, 0), ×12, 23 cm⁻¹, 2.0 km/s, 18 ps, 1.7%. The modes nearest Γ also stand for the longer waves that the mesh misses, so their shares, and those of the lowest frequencies, depend on the mesh. The four-phonon rates are sampled at random, so the lifetime and share of a mode that is scattered mostly that way can be far off.", "It would be 18% higher without four-phonon scattering, the same with one isotope of each element, and the same by relaxation times, which treat every collision as resisting the flow. Tunnelling between modes gives 21% of it, or 0.12 W/(m K), which is left out of the shares of the heat above. Our own correction for the longest sound waves, which phono3py's mesh samples poorly, gives 8% of the conductivity. In grains of 100 nm, whose walls scatter every phonon, it is 0.49 W/(m K), or 86% as much. That includes 0.12 W/(m K) of tunnelling, which was calculated again with the walls' scattering added to the modes' widths. Of the heat in those grains, tunnelling aside, half is carried below 35 cm⁻¹ and nine tenths below 100, and the lowest three branches carry 67%. Tunnelling isn't calculated again for the mean values without four-phonon scattering and with one isotope of each element, but is held at 0.12 W/(m K).", "By the fitted force constants, the lowest optical mode at Γ is 60 cm⁻¹, moving the atoms mostly perpendicular to c, with 57% of its kinetic energy on Ba and 43% on Sb; and the lowest mode of the waves that double the cell, at A, is 31 cm⁻¹, moving the atoms mostly perpendicular to c, with 42% of its kinetic energy on Sb, 40% on Ba and 19% on Sr. Under 40 cm⁻¹ the fit can be off by tens of cm⁻¹, and can hide a weak instability. A mode can be low because its atoms are heavy, so these shares needn't show which atom is held most loosely.", "At 600 K its phonons are strongly damped. Heat then also shifts their frequencies, which is left out, and can change the value by a third or more.", "A separate calculation of its harmonic spectrum, by frozen waves, found no imaginary mode at its own wavevectors.", "The remaining notes are on the crystal's structure and ground state.", "In r²SCAN+rVV10, a gap as narrow as this crystal's is often half the real one, or less."]}, "run_times": {"this_property": ["Drawing of randomly displaced supercells: 1 s on 4 vCPUs (Intel Xeon).", "r²SCAN+rVV10 single point, 118 runs: from 9 s (20 atoms, 3×3×3 k-mesh) to 74 s (30 atoms, 36 k-points) on 16 vCPUs, summing to 57 min.", "r²SCAN DFPT permittivity and Born charges with their ground state (5 atoms, 144 k-points, further k-points of its own for the field's response): 31 s on 16 vCPUs (Intel Xeon).", "phono3py and FourPhonon, phonon Boltzmann transport with three-phonon scattering and randomly sampled four-phonon processes, after a fit of force constants to given forces (5 atoms, 2,475 three-phonon q-points): 2.9 min on 16 vCPUs (AMD EPYC).", "Together these used 16 vCPU-hours."]}}